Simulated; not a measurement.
{"formula": "Y3SnB", "space_group": "Pm-3m", "property": "optical response and colour of a metal", "method": {"name": "r²SCAN", "program": "dft", "known_error": "In our tests on 21 metals, its reflectance near 633 nm missed the measured one by 4 percentage points in the median, but by 19 to 28 in copper, TiN and AuAl₂, and in an earlier test by 38 in VN."}, "notes": ["The spectrum is that of independent particles, without local fields or spin–orbit coupling. The free electrons' damping isn't calculated, but taken as 0.1 eV. The transitions between bands are smeared by 0.1 eV, and their lifetimes, which would smooth peaks and dips, are left out.", "A reflectance is a flat surface's at normal incidence, and the colour is that of its mirror reflection in daylight. They and ε are means over polarisations. The film is free-standing and has that mean ε, and the sunlight is AM1.5G. The sphere is far smaller than the wavelength, and a value for a range is a mean over photon energy. The dip is the lowest clear local minimum from 390 to 750 nm, and its place is only rough.", "The lowest plasmon is taken as the first energy at which ε₁ rises through zero with an ε₂ under 2, or under 5 if that zero is sharp. The strongest peak of energy loss can lie far higher. Over 8 eV ε₁ often grazes zero, so the plasmon can be many eV wide, and another zero could have counted. Its energy hasn't been tested against measurement."], "structure": {"cell": {"a": 5.02}, "sites": [["Y", "3c", 0, 0.5, 0.5], ["Sn", "1a", 0, 0, 0], ["B", "1b", 0.5, 0.5, 0.5]], "relaxed_in": "r²SCAN", "starting_structure": "a calculated one from the Alexandria database"}, "values": {"unscreened_plasma_energy_of_free_electrons_eV": 1.78, "lowest_plasmon_eV": 13.51, "interband_onset_eV": null, "reflectance_percent": {"450 nm": 40, "550 nm": 43, "633 nm": 47, "650 nm": 47}, "permittivity_at_633_nm": {"ε1": 6.6, "ε2": 17}, "dip_in_reflectance": {"wavelength_nm": 460, "reflectance_percent": 39}, "interband_ε2": {"0.5 eV": 25, "0.75 eV": 19, "1 eV": 17, "1.25 eV": 17, "1.5 eV": 16, "2 eV": 17, "3 eV": 19, "5 eV": 7.2}, "colour_CIELAB": {"L*": 72, "a*": 3, "b*": 2, "C*": 4}, "sunlight_absorbed_by_an_opaque_piece_percent": 54, "daylight_through_a_10_nm_film_percent": 30, "absorption_of_a_small_sphere_in_water_um2_per_um3": {"400 to 700 nm": 12, "700 to 1350 nm": 5.1}, "mean_interband_ε2_from_800_to_2500_nm": 18}, "ground_state": {"method": "r²SCAN", "program": "dft", "energy_above_hull_meV_per_atom": 53, "magnetic_order": "none"}, "notes_on_the_results": {"notes": ["The mean ε₁ first rises through zero at 0.42 eV, but with an ε₂ of 34 that is too damped to count as a plasmon. The lowest zero that is sharp, or has little loss, is the plasmon at 13.51 eV.", "Up to 8 eV, the mean ε₂ of the transitions between bands has local peaks of 23 at 3.4 eV, 10 at 4.8 eV and 4.1 at 6.8 eV. It is already over 1 at 0.3 eV, the lowest energy that is looked at, so no onset is given. A clear window, in which it stays under 1 just above the plasmon, is looked for only where the plasmon lies under 5 eV.", "Between 0.5 and 5 eV, a small sphere of it in water absorbs with its most prominent peak at 4.32 eV, where its cross-section for each volume is 66 μm² per μm³ and ε is −2.2 + 6.8i. The sphere's plasmon needs ε₁ near −3.5 and a small ε₂."]}, "run_times": {"this_property": ["r²SCAN single point with independent-particle optics (5 atoms, 500 k-points, 78 bands, k·p interpolation between the k-points): 21 s on 4 vCPUs (AMD EPYC)."]}}